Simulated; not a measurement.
{"formula": "LaMn4Ge6", "space_group": "Cm", "property": "magnetic ground state among collinear orders", "method": {"name": "r²SCAN", "program": "dft", "known_error": "On metals of V to Ni other than oxides and halides in our tests, it told rightly whether a magnet has a net moment or is an antiferromagnet in 82 of 96, made strong magnets' net moments 14% too large on average, and gave moments to 13 of 22 that have no magnetic order. Its competing phases and elements may have used any of our builds. Put on one zero, their energies agreed within 0.13 meV per atom in nine of ten, but about one magnetic run in fifty ended in another state."}, "notes": ["The moments are spins alone, and a site's is that within a sphere whose radius is about 0.4 of its atom's shortest bond.", "A label such as Mn3 counts that element's sites, in the structure's order.", "Moments that are too large can reverse the polarisation's sign, as they do in iron.", "In our tests r²SCAN made most magnetic metals' net moments too large, a few by over half. A weak moment can be several times too large, and even a large one may not be real.", "r²SCAN's large moments on Mn made several metals' volumes over 5% too large in our tests."], "caution": "Some of these results are doubtful; see the notes after them.", "values": {"magnetic_order": "ferrimagnetic", "kind_of_order_is_decided_in_this_method": false, "net_moment_μB_per_formula_unit": 7.07, "magnetisation_T": 0.41, "site_moments_μB": {"Mn3": 2.88, "Mn2": 3.77, "Mn1": -2.54, "Ge3": -0.03, "Ge2": -0.08, "Ge1": -0.04}, "spin_polarisation_at_fermi_level_percent": -80, "list_of_orders": [{"order": "spins opposed in all of the Mn–Mn pairs at 2.74 Å, none at 2.97 Å and none at 4.49 Å", "energy_meV_per_magnetic_atom": -132}, {"order": "spins opposed in all of the Mn–Mn pairs at 2.74 Å, none at 2.97 Å and half at 4.49 Å", "energy_meV_per_magnetic_atom": -124}, {"order": "spins opposed in half of the Mn–Mn pairs at 2.74 Å, all at 2.97 Å and half at 4.49 Å", "energy_meV_per_magnetic_atom": -118}, {"order": "spins opposed in all of the Mn–Mn pairs at 2.74 Å, none at 2.97 Å and all at 4.49 Å", "energy_meV_per_magnetic_atom": -103}, {"order": "the ground state's order (spins opposed in half of the Mn–Mn pairs at 2.74 Å, half at 2.97 Å and half at 4.49 Å)", "energy_meV_per_magnetic_atom": -76}, {"order": "parallel spins", "energy_meV_per_magnetic_atom": 0}]}, "structure": {"cell": {"a": 8.898, "b": 9.735, "c": 6.331, "beta": 132.83}, "sites": [["La", "2a", 0, 0, 0], ["Mn", "2a", 0.2483, 0, 0.6962], ["Mn", "2a", 0.5357, 0, 0.2946], ["Mn", "4b", 0.1154, 0.3372, 0.0473], ["Ge", "2a", 0.5015, 0, 0.646], ["Ge", "2a", 0.8894, 0, 0.3911], ["Ge", "4b", 0.2713, 0.226, 0.5194], ["Ge", "4b", 0.2813, 0.2027, 0.9438]], "relaxed_in": "r²SCAN", "starting_structure": "a calculated one from the Alexandria database"}, "ground_state": {"method": "r²SCAN", "program": "dft", "energy_above_hull_meV_per_atom": 189}, "notes_on_the_results": {"notes": ["By their coarse meshes of k-points, the list's energies can be several meV off.", "The polarisation is averaged over about 0.1 eV, and is negative since it favours the minority spin.", "The crystal's relaxation began in space group I-42m with 11 atoms in the primitive cell, and didn't keep that symmetry.", "The magnetic order is undecided, since the lowest states are too close to rank with confidence. One of them has opposed spins and no net moment, and the values are for another. Spins are parallel out to 2.64 Å, and opposed in all of the Mn1–Mn2 pairs at 2.78 Å and in all of the Mn1–Mn3 pairs at 2.87 Å.", "This is the lowest state found from 25 collinear starts. The list's distances and energies, per Mn, are from rougher runs with fewer k-points, on one structure from earlier in the search, far from the final one. With the two compared states relaxed and with the full k-points, this state lies 139 meV per Mn below parallel spins. The order that is lowest in the list ends 20 meV per Mn above this one. The list leaves out further states, from −82 up."]}}